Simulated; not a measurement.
{"formula": "BiGaV2O8", "space_group": "P-3m1", "property": "refractive index and optical absorption", "method": {"name": "r²SCAN by independent particles, moved to HSE06's gap, without excitons, local fields, phonons or spin–orbit coupling", "program": "dft", "known_error": "In our tests on 54 crystals with direct gaps over 1.2 eV, it missed the refractive index measured below the gap by 3% on average, while Abbe numbers were about a quarter too high, and absorption near the edge was often only half the measured."}, "notes": ["If p, d or f levels of Bi form a band edge, spin–orbit coupling mixes them, which can shrink the spread between polarisations.", "The onsets share the error of HSE06's gap. In our tests on 25 oxides of early transition metals to which it gave 2 to 4 eV, HSE06 missed the measured gap, mostly an edge of absorption, by 0.4 eV on average, and was usually too wide.", "The remaining notes are on the crystal's structure and ground state.", "With spin–orbit coupling a gap in r²SCAN is usually too narrow, so it needn't be nearer the real one than the gap without."], "caution": "Some of these results are doubtful; see the notes after them.", "values": {"refractive_index_at_long_wavelengths": 2.12, "electronic_permittivity": 4.51, "refractive_index_at_589_nm": 2.2, "refractive_index_at_589_nm_by_polarisation": {"across c": 2.18, "along c": 2.23}, "birefringence_at_long_wavelengths": 0.069, "birefringence_at_589_nm": 0.054, "abbe_number": 21, "onset_of_direct_absorption_at_1_per_μm_eV": 4.14, "onset_above_band_gap_eV": 0.17, "onset_of_direct_absorption_at_10_per_μm_eV": 4.27, "direct_absorption_at_589_nm_per_μm": 0, "efficiency_of_an_ideal_solar_cell_0.5_μm_thick_by_direct_absorption_percent": 0.0}, "structure": {"cell": {"a": 5.525, "c": 6.265}, "sites": [["Bi", "1a", 0, 0, 0], ["Ga", "1b", 0, 0, 0.5], ["V", "2d", "1/3", "2/3", 0.2249], ["O", "2d", "1/3", "2/3", 0.9656], ["O", "6i", 0.1581, 0.8419, 0.3005]], "relaxed_in": "r²SCAN", "starting_structure": "a calculated one from the Alexandria database"}, "ground_state": {"method": "r²SCAN", "program": "dft", "energy_above_hull_meV_per_atom": 78, "magnetic_order": "none"}, "notes_on_the_results": {"notes": ["Every transition is moved up by 0.93 eV, which makes the least direct gap 4.14 eV, as in HSE06. The band gap in HSE06 is 3.97 eV, and without phonons nothing is absorbed between the two.", "The transition across r²SCAN's least direct gap, at A, is allowed: its Kane energy 2|p|²/m is 1.51 eV, as a mean over polarisations (2.3 across c and 0.00 along c). That is summed over the 2 transitions within about 0.03 eV of the lowest.", "Some polarisation reaches 1 per μm at 4.14 eV, and at 4.41 eV all of them do, a spread of 0.27 eV. By axis, it is first reached at 4.14 eV across c and 4.41 eV along c.", "Up to 11 eV, the mean ε₂, smoothed by 0.1 eV, has peaks of 4.1 at 5.2 eV and 10 at 7.4 eV.", "Spin–orbit coupling, which is left out, narrows the least direct gap by 0.66 eV, and may move the onsets by as much.", "The remaining notes are on the crystal's structure and ground state.", "Without spin–orbit coupling, a wide gap in r²SCAN of an oxide of Bi is typically within about 10% of the measured edge of absorption."]}, "run_times": {"this_property": ["HSE06 single point with band energies (12 atoms, 36 k-points, bands at 3 k-points): 13 s on 16 vCPUs (AMD EPYC).", "r²SCAN single point with independent-particle optics (12 atoms, 5×5×5 k-mesh, 98 bands, k·p interpolation between the k-points): 39 s on 4 vCPUs (AMD EPYC).", "r²SCAN single point with independent-particle optics (12 atoms, 5×5×5 k-mesh, 1 k-point for the optics, 30 empty bands): 10 s on 4 vCPUs (AMD EPYC).", "Together these used 6.7 vCPU-minutes."]}}